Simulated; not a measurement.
{"formula": "Hg3Te2I2", "space_group": "C2/c", "property": "Bader charges", "method": {"name": "r²SCAN+rVV10, with Bader's analysis of the density", "program": "our DFT code", "known_error": "In our tests on over 100 crystals, our DFT code's and VASP's mean charges of an element differed by 0.01 e in the median, and by about 0.3 e at most, in perchlorates, where our DFT code's match a calculation with all the electrons."}, "notes": ["A Bader charge is not an oxidation state: in a salt it's usually smaller, and in an alloy it also counts how the atoms share the space.", "Our own script averages the atoms' charges, and gives any maximum of the density on a bond between two like atoms of a non-metal or metalloid to those atoms.", "The values leave out spin–orbit coupling.", "The remaining notes are on the crystal's structure and ground state.", "The gap in r²SCAN+rVV10 is typically 20 to 30% too narrow, by our tests.", "With spin–orbit coupling a gap in r²SCAN+rVV10 is usually too narrow, so it needn't be nearer the real one than the gap without."], "caution": "The crystal's structure or ground state is in some doubt; see the notes after the results.", "values": {"mean_charges_e": {"Hg": 0.27, "Te": 0.06, "I": -0.47}, "mean_basin_volumes_Å3": {"Hg": 27.2, "Te": 37.1, "I": 45.3}}, "structure": {"cell": {"a": 14.306, "b": 9.71, "c": 14.455, "beta": 100.12}, "sites": [["Hg", "4c", 0.25, 0.25, 0], ["Hg", "4e", 0, 0.6771, 0.25], ["Hg", "8f", 0.0253, 0.2756, 0.485], ["Hg", "8f", 0.1243, 0.0112, 0.1736], ["Te", "8f", 0.1426, 0.2647, 0.6541], ["Te", "8f", 0.1441, 0.2827, 0.1357], ["I", "8f", 0.1091, 0.0175, 0.3868], ["I", "8f", 0.1303, 0.4801, 0.3839]], "relaxed_in": "r²SCAN+rVV10", "starting_structure": "a measured one from the Crystallography Open Database"}, "ground_state": {"method": "r²SCAN+rVV10", "program": "our DFT code", "energy_above_hull_meV_per_atom": 0, "magnetic_order": "none"}, "notes_on_the_results": {"notes": ["The remaining notes are on the crystal's structure and ground state.", "The ground state's band edges weren't searched for again with spin–orbit coupling, so its gap with that may be too wide."]}, "run_times": {"this_property": ["Our DFT code, r²SCAN+rVV10 single point with Bader charges (28 atoms, 48 k-points): 39 s on 16 vCPUs (AMD EPYC)."]}}